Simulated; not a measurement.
{"formula": "Rb3As2Cl9", "space_group": "P-3m1", "property": "refractive index and optical absorption", "method": {"name": "r²SCAN+rVV10 by independent particles, moved to HSE06's gap, without excitons, local fields, phonons or spin–orbit coupling", "program": "dft", "known_error": "In our tests on 54 crystals with direct gaps over 1.2 eV, it missed the refractive index measured below the gap by 3% on average, while Abbe numbers were about a quarter too high, and absorption near the edge was often only half the measured."}, "notes": ["The onsets share the error of HSE06's gap. In our tests on 150 semiconductors to which it gave 1 to 4 eV, HSE06 missed the measured gap by 0.3 eV on average, and was up to about 1 eV too narrow in ionic ones.", "The remaining notes are on the crystal's structure and ground state.", "The gap of a halide in r²SCAN+rVV10 is typically 25 to 35% too narrow, by our tests."], "structure": {"cell": {"a": 7.143, "c": 8.752}, "sites": [["Rb", "1a", 0, 0, 0], ["Rb", "2d", "1/3", "2/3", 0.3229], ["As", "2d", "1/3", "2/3", 0.8086], ["Cl", "3e", 0.5, 0, 0], ["Cl", "6i", 0.1742, 0.8258, 0.6645]], "relaxed_in": "r²SCAN+rVV10", "starting_structure": "a calculated one, made by putting other elements into a structure from the Materials Project or the Crystallography Open Database and relaxing it with the learned potential PET-OMat"}, "values": {"refractive_index_at_long_wavelengths": 2.04, "electronic_permittivity": 4.17, "refractive_index_at_589_nm": 2.17, "birefringence_at_long_wavelengths": 0.006, "birefringence_at_589_nm": 0.008, "abbe_number": 9.6, "onset_of_direct_absorption_at_1_per_μm_eV": 3.1, "onset_above_band_gap_eV": 0.04, "onset_of_direct_absorption_at_10_per_μm_eV": 3.41, "direct_absorption_at_589_nm_per_μm": 0, "efficiency_of_an_ideal_solar_cell_0.5_μm_thick_by_direct_absorption_percent": 3.4}, "ground_state": {"method": "r²SCAN+rVV10", "program": "dft", "energy_above_hull_meV_per_atom": 0, "magnetic_order": "none"}, "notes_on_the_results": {"notes": ["Every transition is moved up by 0.55 eV, which makes the least direct gap 3.06 eV, as in HSE06. That is also its band gap.", "The transition across r²SCAN+rVV10's least direct gap, at Γ, is allowed: its Kane energy 2|p|²/m is 2.23 eV, as a mean over polarisations (0.00 across c and 6.7 along c).", "Some polarisation reaches 1 per μm at 3.06 eV, and at 3.35 eV all of them do, a spread of 0.29 eV. By axis, it is first reached at 3.35 eV across c and 3.06 eV along c.", "Up to 10 eV, the mean ε₂, smoothed by 0.1 eV, has peaks of 5.6 at 3.9 eV, 3.5 at 5.0 eV, 4.6 at 6.1 eV and 1.3 at 7.9 eV.", "Sunlight (AM1.5G) offers 1.5 mA/cm² above the band gap of 3.06 eV, of which a film 500 nm thick on a mirror, with no reflection at its front, absorbs 1.4. With only the radiative loss of a perfect absorber with that gap, a film's efficiency would be 3.4%."]}, "run_times": {"this_property": ["HSE06 single point with band energies (14 atoms, 36 k-points, bands at 3 k-points): 27 s on 16 vCPUs (AMD EPYC).", "r²SCAN+rVV10 single point with independent-particle optics (14 atoms, 4×4×4 k-mesh, 130 bands, k·p interpolation between the k-points): 40 s on 4 vCPUs (AMD EPYC).", "r²SCAN+rVV10 single point with independent-particle optics (14 atoms, 4×4×4 k-mesh, 1 k-point for the optics, 30 empty bands): 16 s on 4 vCPUs (AMD EPYC).", "Together these used 11 vCPU-minutes."]}}